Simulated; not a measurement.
{"formula": "SrZrO3", "space_group": "Pnma", "property": "the band gap in LAK, TASK, mTASK or HLE17, semilocal stand-ins for a hybrid", "method": {"name": "a meta-GGA made for gaps, starting from the crystal as relaxed in r²SCAN", "program": "VASP 6.6.1", "settings": {"functional": "HLE17"}, "run_in": "HLE17", "in_general": "Each meta-GGA is self-consistent on the ground state's structure and magnetic order, without spin–orbit coupling. Against measured gaps, our mean signed errors for s–p semiconductors and for insulators over 4.5 eV were: TASK +0.1 and −0.5 eV, mTASK +0.4 and +0.5, LAK −0.2 and −2.4, HLE17 −0.3 and −1.7, and r²SCAN −0.6 and −2.5. All were low for oxides with empty d shells, and TASK averaged −0.7 in oxides and fluorides. VASP gives the levels, and our own scripts find the band edges. Any check in GPAW calls Libxc through a wrapper of our own for LAK and HLE17, and makes some of its PAW files afresh.", "caveats": ["HLE17's authors scaled its exchange and correlation empirically, partly to match semiconductors' measured band gaps, and this crystal may have been among those used."]}, "structure": {"cell": {"a": 5.839, "b": 8.209, "c": 5.794}, "sites": [["Sr", "4c", 0.0303, 0.25, 0.4933], ["Zr", "4a", 0, 0, 0], ["O", "4c", 0.4814, 0.25, 0.5744], ["O", "8d", 0.2147, 0.5393, 0.7145]], "relaxed_in": "r²SCAN", "starting_structure": "a measured one from the Crystallography Open Database"}, "values": {"band_gap_in_HLE17_in_eV": 4.09, "excess_of_the_least_direct_gap_over_the_band_gap_in_HLE17_in_eV": 0.03}, "notes_on_the_results": {"notes": ["Band gap in HLE17, by VASP, on the structure that r²SCAN gave: 4.09 eV, indirect, from the zone-boundary point k = (0.5, 0, 0.5) to Γ. The least direct gap is 4.12 eV, at Γ. Here k is in the reciprocal axes of the conventional cell.", "Band gap in r²SCAN itself, by our DFT code in the ground state: 4.29 eV, indirect, from a point near k = (0, 0.08, 0.12) to Γ."]}, "run_times": {"this_calculation": ["VASP, HLE17 ground state and band-edge search (20 atoms, 36 k-points): 5.1 min on 16 vCPUs (AMD EPYC)."]}}